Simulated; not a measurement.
{"formula": "LaCuSnSeS2", "space_group": "Cmcm", "property": "effective masses", "method": {"name": "r²SCAN without spin–orbit coupling or phonons, as the bare bands' conductivity masses, averaged over each edge's carriers at 300 K", "program": "The DFT code and BoltzTraP2 26.3.1", "known_error": "In our tests against HSE06 with spin–orbit coupling, r²SCAN's mean masses were 8% off for the electrons of 12 semiconductors and 13% off for the holes of nine, which were mostly too light."}, "notes": ["A carrier's mass is the harmonic mean over directions.", "The distance to the next band is the least at one k-point, among the states within 0.1 eV of the edge.", "Spin–orbit coupling on its heavy atoms can change the masses markedly.", "Coordinates of k are in the reciprocal axes of the conventional cell.", "The remaining notes are on the crystal's structure and ground state.", "r²SCAN puts Cu's and Ag's filled d levels too high, so such a compound's gap is typically 0.6 to 1.1 eV too narrow, and can close."], "caution": "Some of these results are doubtful; see the notes after them.", "structure": {"cell": {"a": 4.042, "b": 12.997, "c": 11.193}, "sites": [["La", "4a", 0, 0, 0], ["Cu", "4c", 0, 0.4706, 0.25], ["Sn", "4c", 0, 0.7718, 0.25], ["Se", "4c", 0, 0.087, 0.25], ["S", "8f", 0, 0.3616, 0.0871]], "relaxed_in": "r²SCAN", "starting_structure": "a calculated one from the Open Quantum Materials Database"}, "values": {"electron_mass_mₑ": 0.96, "electron_masses_by_direction_mₑ": {"along a": 0.59, "along b": 1.0, "along c": 2.2}, "electron_density_of_states_mass_mₑ": 2.2, "effective_density_of_conduction_states_at_300_K_per_cm3": 8.1e+19, "conduction_bottom_at": "near k = (0, 0.67, 0)", "distance_to_the_next_conduction_band_eV": 0.0, "hole_mass_mₑ": 1.3, "hole_masses_by_direction_mₑ": {"along b": 0.91, "along a": 1.1, "along c": 5.2}, "hole_density_of_states_mass_mₑ": 1.9, "effective_density_of_valence_states_at_300_K_per_cm3": 6.7e+19, "valence_top_at": "Γ", "distance_to_the_next_valence_band_eV": 0.0}, "ground_state": {"method": "r²SCAN", "program": "dft", "energy_above_hull_meV_per_atom": 127, "magnetic_order": "none"}, "notes_on_the_results": {"notes": ["HSE06 puts the conduction bottom at zone-boundary point k = (0, 1, 0), so the electrons' masses may differ from these."]}, "run_times": {"this_property": ["r²SCAN single point with band energies, 2 runs (12 atoms, 40 k-points): 11 s (bands at 1 k-point) and 23 s (bands at 50 k-points) on 4 vCPUs (AMD EPYC).", "r²SCAN single point with band energies, 5 runs (12 atoms, 40 k-points): from 12 s (bands at 240 k-points) to 16 s (bands at 262 k-points) on 16 vCPUs (AMD EPYC), summing to 69 s.", "BoltzTraP2, band interpolation and Boltzmann transport (12 atoms, 6 bands, 775 irreducible k-points): 24 s on 4 vCPUs (AMD EPYC).", "Together these used 22 vCPU-minutes."]}}